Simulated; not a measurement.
{"formula": "Hg2GeI6", "space_group": "C2/m", "property": "orbital make-up of the electronic states", "method": {"name": "r²SCAN+rVV10, with Löwdin's projections of the states", "program": "our DFT code", "known_error": "In our tests on 61 crystals, our DFT code and VASP agreed within 0.05 eV on a centre and 1 point on a share nine times in ten, but another choice of orbitals often changes a share by 10 to 60% of itself, and typically moves a centre by 0.1 eV, or by 0.3 for an early metal's d and 0.7 for a metal's p."}, "notes": ["Our DFT code projects the states on free atoms' orbitals, made orthogonal by Löwdin's method, and our own script averages over energy, so counts and shares are approximate.", "A shell's centre is the mean energy of the middle 80% of its filled states, over all its element's atoms, and its marks are the means around their 10% and 90% points. Its count includes its share of the bonds, so a formally empty shell has one too.", "Energies are from the valence-band top, and states are counted down to −17 eV. A shell may have gaps between its marks, so its centre is a mean and needn't be a level. Weight in a distant band can pull a mark far out, and the centre too.", "The shares of the highest filled and the lowest empty state are means over any states that are degenerate with them. Those within 0.3 eV can differ, since a flatter band nearby can outweigh that state.", "These states are calculated without spin–orbit coupling, which would split Hg 5d and I 5p.", "The remaining notes are on the crystal's structure and ground state.", "The gap of a halide in r²SCAN+rVV10 is typically 25 to 35% too narrow, by our tests.", "With spin–orbit coupling a gap in r²SCAN+rVV10 is usually too narrow, so it needn't be nearer the real one than the gap without."], "caution": "Some of these results are doubtful; see the notes after them.", "structure": {"cell": {"a": 14.452, "b": 4.366, "c": 12.112, "beta": 115.65}, "sites": [["Hg", "4i", 0.1542, 0, 0.7191], ["Ge", "2a", 0, 0, 0], ["I", "4i", 0.0269, 0, 0.2578], ["I", "4i", 0.3307, 0, 0.4205], ["I", "4i", 0.3414, 0, 0.9473]], "relaxed_in": "r²SCAN+rVV10", "starting_structure": "a calculated one from the Alexandria database"}, "values": {"filled_shells": {"Hg 5d": {"electrons_per_atom": 10.0, "centre_eV": -6.4, "lower_mark_eV": -6.6, "upper_mark_eV": -5.7}, "Ge 4s": {"electrons_per_atom": 2.0, "centre_eV": -6.55, "lower_mark_eV": -9.4, "upper_mark_eV": -0.4}, "Ge 4p": {"electrons_per_atom": 1.9, "centre_eV": null, "lower_mark_eV": null, "upper_mark_eV": -1.8}, "I 5p": {"electrons_per_atom": 5.3, "centre_eV": -1.77, "lower_mark_eV": -4.3, "upper_mark_eV": -0.5}}, "shares_within_0.3_eV_of_the_valence_band_top_percent": {"I 5p": 86, "Ge 4s": 10, "Hg 5d": 2, "the rest": 1}, "shares_within_0.3_eV_of_the_conduction_band_bottom_percent": {"I 5p": 39, "Ge 4p": 14, "the rest": 47}, "shares_of_the_highest_filled_state_percent": {"I 5p": 83, "Ge 4s": 15, "Hg 5d": 1, "the rest": 1}, "shares_of_the_lowest_empty_state_percent": {"I 5p": 36, "Ge 4p": 12, "the rest": 52}}, "ground_state": {"method": "r²SCAN+rVV10", "program": "our DFT code", "energy_above_hull_meV_per_atom": 35, "magnetic_order": "none"}, "notes_on_the_results": {"notes": ["Part of Ge 4p lies far down, among the s bands, which pull its lower mark down to −11.3 eV, and can pull its centre too, which comes out at −3.70 eV, so neither is given as a value.", "The rest of the states lies in shells that aren't named, such as most elements' outer s, or in no orbital, as between the atoms. At the conduction-band bottom it is so large that the named shells are a poor description. Most metals' empty p shells aren't projected on, so their neighbours' counts and shares take in part of that weight."]}, "run_times": {"this_property": ["Our DFT code, r²SCAN+rVV10 single point with density of states (9 atoms, 6×6×6 k-mesh, 14×14×14 k-mesh for the density of states): 3.5 min on 16 vCPUs (Intel Xeon)."]}}